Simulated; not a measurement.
{"formula": "SrNi5", "space_group": "P6/mmm", "property": "relaxed structure and formation energy", "method": {"name": "r²SCAN", "program": "dft", "known_error": "On magnetic metals in our tests, it missed measured formation enthalpies by 0.08 eV per atom and volumes by 2% on average. Its competing phases and elements may have used any of our builds. Put on one zero, their energies agreed within 0.13 meV per atom in nine of ten, but about one magnetic run in fifty ended in another state."}, "notes": ["A learned potential took the relaxation's first steps, and DFT finished it. No distortion of lower symmetry was looked for, except any that an order of spins or orbitals brings, so the crystal may be unstable against one.", "The hull is built from a list of measured and predicted phases of these elements, in the same method. Most of those were relaxed by a learned potential and then loosely by DFT, which in a few left the potential's cell as it was.", "In our tests the cohesive energies of 22 transition metals missed by 0.4 eV per atom on average, and a compound carries its elements' errors in proportion.", "The states at the Fermi level are averaged over about 0.1 eV.", "A label such as Ni1 counts that element's sites, in the structure's order.", "Our list of phases has no other structure of this formula, so none was compared.", "r²SCAN can give a metal moments that are too large, or that the real one lacks, and can choose the wrong order."], "structure": {"cell": {"a": 5.025, "c": 3.881}, "sites": [["Sr", "1a", 0, 0, 0], ["Ni", "2c", "1/3", "2/3", 0], ["Ni", "3g", 0.5, 0, 0.5]], "relaxed_in": "r²SCAN", "before_relaxation": {"source": "a calculated one from the Open Quantum Materials Database", "space_group": "P6/mmm", "cell": {"a": 5.049, "c": 3.921}, "sites": [["Sr", "1a", 0, 0, 0], ["Ni", "2c", "1/3", "2/3", 0], ["Ni", "3g", 0.5, 0, 0.5]]}}, "values": {"formation_energy_eV_per_atom": 0.021, "energy_above_hull_meV_per_atom": 42, "cohesive_energy_eV_per_atom": 4.16, "band_gap_eV": 0.0, "states_at_fermi_level_per_eV_per_atom": 0.9, "unenhanced_sommerfeld_coefficient_mJ_per_K2_per_mol_of_atoms": 2.13, "density_g_per_cm3": 7.46, "volume_Å3_per_atom": 14.15, "magnetic_order": "ferromagnetic", "kind_of_order_is_decided_in_this_method": true, "net_moment_μB_per_formula_unit": 2.59, "dimensions_of_bonding": 3, "is_polar": false, "nearest_neighbours_Å": {"Ni–Ni": 2.42, "Sr–Ni": 2.9}, "neighbours": {"Sr": "18 Ni (6 at 2.90 and 12 at 3.17 Å)", "Ni1": "9 Ni (6 at 2.42 and 3 at 2.90 Å) and 3 Sr at 2.90 Å", "Ni2": "8 Ni (4 at 2.42 and 4 at 2.51 Å) and 4 Sr at 3.17 Å [icosahedron]"}, "shortest_distances_of_other_pairs_Å": {"Sr–Sr": 3.88}, "lowest_mixture_of_other_formulas": [{"formula": "Ni", "share_of_atoms": 0.583}, {"formula": "Sr2Ni3", "space_group": "P-3m1", "share_of_atoms": 0.417, "formation_energy_eV_per_atom": -0.048, "structure_is_from": "OQMD"}], "energy_above_that_mixture_meV_per_atom": 42}, "notes_on_the_results": {"notes": ["The formation energy is relative to fcc Sr (ferromagnetic in r²SCAN, unlike the real metal; the moments lower that metal by about 8 meV per Sr atom) and ferromagnetic fcc Ni.", "The relaxed crystal is itself among the listed phases, one built by analogy with a form of EuNi₅."]}, "run_times": {"relaxation_and_ground_state": ["The learned potential PET-OMat, first guess at the structure, which DFT may not use (6 atoms): 9 s on 4 vCPUs (Intel Xeon).", "r²SCAN single point, 14 runs: from 4 s (6 atoms, 441 k-points, light settings) to 27 s (6 atoms, 441 k-points, spin-polarised, light settings) on 4 vCPUs, summing to 3.4 min.", "r²SCAN single point, 2 runs (12 atoms, spin-polarised): 10 s (245 k-points, light settings) and 13 s (700 k-points) on 16 vCPUs (AMD EPYC).", "r²SCAN relaxation, 3 runs (spin-polarised): from 5 s (6 atoms, 640 k-points, 5 steps) to 12 s (12 atoms, 700 k-points, 4 steps) on 16 vCPUs (AMD EPYC), summing to 26 s.", "r²SCAN single point with band energies (6 atoms, 1,300 k-points, bands at 213 k-points, spin-polarised): 8 s on 16 vCPUs (AMD EPYC).", "Together these used 29 vCPU-minutes."]}}